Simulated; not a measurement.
{"series": "surface segregation, as the cover changes (dopant: Ge; crystal: Si; face: (001)-2×1; strain: strained by +1.5% in its plane)", "what_changes": "the cover", "about": "These values are gathered from the members' own records, and the series may have further members that aren't given here. A pair of members is compared in the methods that have both. The methods disagree on it if two put it in opposite orders, each by more than any stated margin, and it's otherwise too close to tell if one is within that margin. Signs are counted likewise. A percentage is null where the mean size is within the margin. Agreement between methods doesn't show that they're right.", "quantities": [{"quantity": "the segregation energy from a deep layer to the lowest site in the outermost layer of the atoms that it replaces, with any cover left in place, in eV", "methods_and_checks": ["Plane-wave PAW DFT on slabs in the DFT code, with no zero-point terms. The structures were relaxed with r²SCAN+rVV10, and any other method is a single point on those. This sort of step missed our check against measurements. Against 6 measured segregation enthalpies on Si(001) and Ge(001), r²SCAN+rVV10 was off by 0.29 eV on average (53% of their mean size), and too low in 4. On the same structures the error was 0.30 eV (53%) in HSE06-D3(BJ), 0.26 eV (47%) in rev-vdW-DF2, 0.28 eV (51%) in RPBE. Of 9 differences over 0.3 eV between those cases, r²SCAN+rVV10 had the right sign in 8, and was off by 0.39 eV (72%) on average. The references are all one laboratory's, from growth that may not have reached equilibrium, and no compound was checked. RPBE has no dispersion term, so can put a state that dispersion binds, as it does a large adsorbed molecule, far too high. The methods' agreement is therefore also counted without it. "], "members": [{"member": "H", "r²SCAN+rVV10": 0.1, "HSE06-D3(BJ)": 0.09, "rev-vdW-DF2": 0.09, "RPBE": 0.08, "ωB97M-V": 0.12}, {"member": "none", "r²SCAN+rVV10": -0.32, "HSE06-D3(BJ)": -0.31, "rev-vdW-DF2": -0.39, "RPBE": -0.41}], "agreement": {"margin": 0.03, "all methods but RPBE": {"on_each_member's_sign": {"agree": 2, "disagree": 0}, "on_each_pair's_order": {"agree": 1, "disagree": 0}}, "all methods": {"on_each_member's_sign": {"agree": 2, "disagree": 0}, "on_each_pair's_order": {"agree": 1, "disagree": 0}}, "HSE06-D3(BJ) against r²SCAN+rVV10": {"on_each_member's_sign": {"agree": 2, "disagree": 0}, "on_each_pair's_order": {"agree": 1, "disagree": 0}, "mean_difference": 0.0, "mean_absolute_difference_as_percent_of_the_mean_size": 4.8, "mean_absolute_difference_in_changes_between_members_as_percent_of_their_mean_size": 4.8}, "rev-vdW-DF2 against r²SCAN+rVV10": {"on_each_member's_sign": {"agree": 2, "disagree": 0}, "on_each_pair's_order": {"agree": 1, "disagree": 0}, "mean_difference": -0.04, "mean_absolute_difference_as_percent_of_the_mean_size": 19.0, "mean_absolute_difference_in_changes_between_members_as_percent_of_their_mean_size": 14.3}, "RPBE against r²SCAN+rVV10": {"on_each_member's_sign": {"agree": 2, "disagree": 0}, "on_each_pair's_order": {"agree": 1, "disagree": 0}, "mean_difference": -0.055, "mean_absolute_difference_as_percent_of_the_mean_size": 26.2, "mean_absolute_difference_in_changes_between_members_as_percent_of_their_mean_size": 16.7}}}, {"quantity": "the segregation energy from a deep layer to the lowest site in the second outermost layer of the atoms that it replaces, with any cover left in place, in eV", "methods_and_checks": ["Plane-wave PAW DFT on slabs in the DFT code, with no zero-point terms. The structures were relaxed with r²SCAN+rVV10, and any other method is a single point on those. This sort of step missed our check against measurements. Against 6 measured segregation enthalpies on Si(001) and Ge(001), r²SCAN+rVV10 was off by 0.29 eV on average (53% of their mean size), and too low in 4. On the same structures the error was 0.30 eV (53%) in HSE06-D3(BJ), 0.26 eV (47%) in rev-vdW-DF2, 0.28 eV (51%) in RPBE. Of 9 differences over 0.3 eV between those cases, r²SCAN+rVV10 had the right sign in 8, and was off by 0.39 eV (72%) on average. The references are all one laboratory's, from growth that may not have reached equilibrium, and no compound was checked. RPBE has no dispersion term, so can put a state that dispersion binds, as it does a large adsorbed molecule, far too high. The methods' agreement is therefore also counted without it. "], "members": [{"member": "H", "r²SCAN+rVV10": -0.02, "HSE06-D3(BJ)": -0.02, "rev-vdW-DF2": -0.03, "RPBE": -0.02, "ωB97M-V": -0.02}, {"member": "none", "r²SCAN+rVV10": -0.01, "HSE06-D3(BJ)": -0.02, "rev-vdW-DF2": -0.05, "RPBE": -0.04}], "agreement": {"margin": 0.03, "all methods but RPBE": {"on_each_member's_sign": {"agree": 0, "disagree": 0, "too_close_to_tell": 2}, "on_each_pair's_order": {"agree": 0, "disagree": 0, "too_close_to_tell": 1}}, "all methods": {"on_each_member's_sign": {"agree": 0, "disagree": 0, "too_close_to_tell": 2}, "on_each_pair's_order": {"agree": 0, "disagree": 0, "too_close_to_tell": 1}}, "HSE06-D3(BJ) against r²SCAN+rVV10": {"on_each_member's_sign": {"agree": 0, "disagree": 0, "too_close_to_tell": 2}, "on_each_pair's_order": {"agree": 0, "disagree": 0, "too_close_to_tell": 1}, "mean_difference": -0.005, "mean_absolute_difference_as_percent_of_the_mean_size": null, "mean_absolute_difference_in_changes_between_members_as_percent_of_their_mean_size": null}, "rev-vdW-DF2 against r²SCAN+rVV10": {"on_each_member's_sign": {"agree": 0, "disagree": 0, "too_close_to_tell": 2}, "on_each_pair's_order": {"agree": 0, "disagree": 0, "too_close_to_tell": 1}, "mean_difference": -0.025, "mean_absolute_difference_as_percent_of_the_mean_size": null, "mean_absolute_difference_in_changes_between_members_as_percent_of_their_mean_size": null}, "RPBE against r²SCAN+rVV10": {"on_each_member's_sign": {"agree": 0, "disagree": 0, "too_close_to_tell": 2}, "on_each_pair's_order": {"agree": 0, "disagree": 0, "too_close_to_tell": 1}, "mean_difference": -0.015, "mean_absolute_difference_as_percent_of_the_mean_size": null, "mean_absolute_difference_in_changes_between_members_as_percent_of_their_mean_size": null}}}]}